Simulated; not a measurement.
{"formula": "In8As7P", "space_group": "F-43m", "property": "a calculation that gave no result", "of": {"calculation": "band gap's change with temperature"}, "method": {"name": "the non-adiabatic theory of Allen, Heine and Cardona, with r²SCAN's electrons and harmonic phonons from displaced atoms in a supercell", "program": "dft"}, "caution": "The crystal's structure or ground state is in some doubt; see the notes after the results.", "structure": {"cell": {"a": 12.114}, "sites": [["In", "16e", 0.1251, 0.1251, 0.1251], ["In", "16e", 0.6228, 0.6228, 0.6228], ["As", "4a", 0, 0, 0], ["As", "24g", 0.5004, 0.25, 0.25], ["P", "4b", 0.5, 0.5, 0.5]], "relaxed_in": "r²SCAN+rVV10", "starting_structure": "an ordered model of a disordered alloy, made by putting other elements into a structure from the Materials Project or the Crystallography Open Database and relaxing it with the learned potential PET-OMat"}, "ground_state": {"method": "r²SCAN+rVV10", "program": "dft", "energy_above_hull_meV_per_atom": 2, "magnetic_order": "none"}, "notes_on_the_results": {"notes": ["The long polar waves need the crystal's Born charges, which couldn't be had. In r²SCAN the least direct gap is under 0.3 eV, which is too small for us to rely on the response to a field.", "The remaining notes are on the crystal's structure and ground state.", "In r²SCAN+rVV10, a gap as narrow as this crystal's is often half the real one, or less."]}, "run_times": {"this_calculation": ["r²SCAN single point (16 atoms, 5×5×5 k-mesh): 16 s on 4 vCPUs (AMD EPYC).", "r²SCAN DFPT permittivity and Born charges with their ground state (16 atoms, 5×5×5 k-mesh, 5×5×5 k-mesh for the density and further k-points of its own for the field's response): 91 s on 16 vCPUs (AMD EPYC).", "The learned potential PET-OMAD, relaxation, and quasi-harmonic phonons in supercells (16-atom unit cell): 91 s on 4 vCPUs (AMD EPYC).", "r²SCAN+rVV10 single point, 7 runs (16 atoms, 5×5×5 k-mesh): 19 to 23 s each on 4 vCPUs (AMD EPYC), summing to 2.4 min.", "r²SCAN+rVV10 single point with band energies, 7 runs (16 atoms, 4×4×4 k-mesh, bands at 32 k-points): 9 to 19 s each on 16 vCPUs (AMD EPYC), summing to 87 s.", "The learned potential PET-MAD, relaxation, and quasi-harmonic phonons in supercells (16-atom unit cell): 72 s on 4 vCPUs (Intel Xeon).", "Together these used 69 vCPU-minutes."]}}